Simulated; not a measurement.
{"formula": "BaZn2Al5", "space_group": "Immm", "property": "relaxed structure and formation energy", "method": {"name": "r²SCAN", "program": "dft", "known_error": "On alloys and other crystals with few anions or none in our tests, it missed measured formation enthalpies by 0.05 eV per atom and volumes by 1.5% on average. Its competing phases and elements may have used any of our builds. Put on one zero, their energies agreed within 0.13 meV per atom in nine of ten, but about one magnetic run in fifty ended in another state."}, "notes": ["A learned potential took the relaxation's first steps, and DFT finished it. No distortion of lower symmetry was looked for, except any that an order of spins or orbitals brings, so the crystal may be unstable against one.", "The hull is built from a list of measured and predicted phases of these elements, in the same method. Most of those were relaxed by a learned potential and then loosely by DFT, which in a few left the potential's cell as it was.", "The states at the Fermi level are averaged over about 0.1 eV.", "A label such as Al1 counts that element's sites, in the structure's order.", "The formation energy is relative to bcc Ba, hcp Zn and fcc Al.", "Our list of phases has no other structure of this formula, so none was compared."], "structure": {"cell": {"a": 4.268, "b": 7.34, "c": 10.192}, "sites": [["Ba", "2a", 0, 0, 0], ["Zn", "4j", 0.5, 0, 0.2528], ["Al", "2d", 0.5, 0, 0.5], ["Al", "8l", 0, 0.182, 0.3576]], "relaxed_in": "r²SCAN", "before_relaxation": {"source": "a calculated one from the Alexandria database", "space_group": "Immm", "cell": {"a": 4.328, "b": 7.373, "c": 10.261}, "sites": [["Ba", "2a", 0, 0, 0], ["Zn", "4j", 0.5, 0, 0.2522], ["Al", "2d", 0.5, 0, 0.5], ["Al", "8l", 0, 0.1817, 0.3593]]}}, "values": {"formation_energy_eV_per_atom": -0.173, "energy_above_hull_meV_per_atom": 33, "cohesive_energy_eV_per_atom": 3.04, "band_gap_eV": 0.0, "states_at_fermi_level_per_eV_per_atom": 0.24, "unenhanced_sommerfeld_coefficient_mJ_per_K2_per_mol_of_atoms": 0.57, "density_g_per_cm3": 4.19, "volume_Å3_per_atom": 19.96, "magnetic_order": "none", "dimensions_of_bonding": 3, "is_polar": false, "nearest_neighbours_Å": {"Zn–Al": 2.52, "Ba–Zn": 3.35}, "neighbours": {"Ba": "4 Zn at 3.35 Å and 14 Al (8 at 3.48, 2 at 3.67 and 4 at 3.88 Å)", "Zn": "7 Al (1 at 2.52, 2 at 2.59 and 4 at 2.74 Å) and 2 Ba at 3.35 Å", "Al1": "2 Zn at 2.52 Å (180° apart), 8 Al at 2.91 Å and 2 Ba at 3.67 Å [cuboctahedron]", "Al2": "3 Zn (1 at 2.59 and 2 at 2.74 Å), 6 Al at 2.67 to 3.22 Å and 3 Ba (2 at 3.48 and 1 at 3.88 Å)"}, "lowest_mixture_of_other_formulas": [{"formula": "BaAl4", "space_group": "I4/mmm", "share_of_atoms": 0.529, "formation_energy_eV_per_atom": -0.28, "structure_is_from": "the Materials Project"}, {"formula": "BaZn13", "space_group": "Fm-3c", "share_of_atoms": 0.269, "formation_energy_eV_per_atom": -0.216, "structure_is_from": "the Materials Project"}, {"formula": "Al", "share_of_atoms": 0.202}], "energy_above_that_mixture_meV_per_atom": 33}, "notes_on_the_results": {"notes": ["The relaxed crystal is itself among the listed phases, one from Alexandria.", "No moments survive from a start with parallel spins."]}, "run_times": {"relaxation_and_ground_state": ["The learned potential PET-MAD, first guess at the structure, which DFT may not use (8 atoms): 10 s on 4 vCPUs (AMD EPYC).", "r²SCAN single point, 4 runs (8 atoms): from 10 s (256 k-points, light settings) to 20 s (576 k-points) on 4 vCPUs (Intel Xeon), summing to 60 s.", "r²SCAN relaxation, 2 runs (8 atoms): 9 s (576 k-points, 5 steps) and 10 s (288 k-points, 6 steps) on 16 vCPUs (Intel Xeon).", "r²SCAN single point with band energies (8 atoms, 288 k-points, bands at 228 k-points): 11 s on 16 vCPUs (Intel Xeon).", "Together these used 13 vCPU-minutes."]}}